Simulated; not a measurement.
{"formula": "Ni5Ga3Sn2", "space_group": "Cmcm", "property": "relaxed structure and formation energy", "method": {"name": "r²SCAN", "program": "dft", "known_error": "On alloys and other crystals with few anions or none in our tests, it missed measured formation enthalpies by 0.05 eV per atom and volumes by 1.5% on average. Its competing phases and elements may have used one too. Put on one zero, their energies agreed within 0.13 meV per atom in nine of ten, but about one magnetic run in fifty ended in another state."}, "notes": ["A learned potential took the relaxation's first steps, and DFT finished it. No distortion of lower symmetry was looked for, except any that an order of spins or orbitals brings, so the crystal may be unstable against one.", "The values with spin–orbit coupling rest on a further run, with no atom moved. All the others leave it out.", "The hull is built from a list of measured and predicted phases of these elements, in the same method. Most of those were relaxed by a learned potential and then loosely by DFT, which in a few left the potential's cell as it was.", "In our tests the cohesive energies of 22 transition metals missed by 0.4 eV per atom on average, and a compound carries its elements' errors in proportion.", "The states at the Fermi level are averaged over about 0.1 eV.", "A label such as Ni1 counts that element's sites, in the structure's order.", "The formation energy is relative to ferromagnetic fcc Ni, α-Ga and grey Sn.", "Our list of phases has no other structure of this formula, so none was compared.", "r²SCAN puts grey tin, the reference for Sn, about 0.1 eV per atom too far below white tin, the metal (against the real difference in Mehl et al., arXiv:2010.07168). So a metal's formation energy can be about 0.1 eV too high for each Sn atom, as our fit to measured intermetallics also finds, with a wide scatter. That changes its energy above the hull only where elemental Sn is a competing phase."], "values": {"formation_energy_eV_per_atom": -0.305, "energy_above_hull_meV_per_atom": 25, "cohesive_energy_eV_per_atom": 4.13, "band_gap_eV": 0.0, "states_at_fermi_level_per_eV_per_atom": 0.39, "unenhanced_sommerfeld_coefficient_mJ_per_K2_per_mol_of_atoms": 0.91, "density_g_per_cm3": 8.72, "volume_Å3_per_atom": 14.09, "magnetic_order": "none", "formation_energy_with_spin_orbit_eV_per_atom": -0.303, "band_gap_with_spin_orbit_eV": 0.0, "states_at_fermi_level_with_spin_orbit_per_eV_per_atom": 0.39, "dimensions_of_bonding": 3, "is_polar": false, "nearest_neighbours_Å": {"Ni–Ga": 2.38, "Ni–Sn": 2.57}, "neighbours": {"Ni1": "2 Ga at 2.55 Å, 4 Sn (2 at 2.57 and 2 at 2.59 Å) and 4 Ni (2 at 2.62 and 2 at 2.66 Å)", "Ni2": "4 Ga (2 at 2.38 and 2 at 2.64 Å), 3 Sn (2 at 2.57 and 1 at 2.75 Å) and 4 Ni (1 at 2.62, 2 at 2.66 and 1 at 2.90 Å)", "Ni3": "4 Ga (3 at 2.46 and 1 at 2.52 Å), 3 Sn (2 at 2.60 and 1 at 2.72 Å) and 5 Ni (3 at 2.66, 1 at 2.75 and 1 at 2.96 Å) [distorted anticuboctahedron]", "Ga1": "6 Ni (2 at 2.38 and 4 at 2.46 Å), 2 Sn at 2.87 Å and 4 Ga at 2.91 Å", "Ga2": "6 Ni at 2.38 to 2.64 Å, 4 Ga (2 at 2.90 and 2 at 2.91 Å) and 1 Sn at 3.15 Å", "Sn1 and Sn2": "8 Ni at 2.57 to 2.75 Å, 2 Ga at 2.87 to 3.15 Å and 1 Sn at 3.17 Å"}, "lowest_mixture_of_other_formulas": [{"formula": "Ni6Sn5", "space_group": "C2/c", "share_of_atoms": 0.44, "formation_energy_eV_per_atom": -0.226, "structure_is_from": "our own calculations"}, {"formula": "NiGa", "space_group": "P6/mmm", "share_of_atoms": 0.36, "formation_energy_eV_per_atom": -0.402, "structure_is_by_analogy": true}, {"formula": "Ni2Ga3", "space_group": "P-3m1", "share_of_atoms": 0.2, "formation_energy_eV_per_atom": -0.426, "structure_is_from": "the Materials Project"}], "energy_above_that_mixture_meV_per_atom": 25}, "structure": {"cell": {"a": 4.077, "b": 12.188, "c": 11.346}, "sites": [["Ni", "4c", 0, 0.3377, 0.25], ["Ni", "8f", 0, 0.1585, 0.1224], ["Ni", "8f", 0, 0.4813, 0.6196], ["Ga", "4a", 0, 0, 0], ["Ga", "8f", 0, 0.3313, 0.0249], ["Sn", "4c", 0, 0.7064, 0.25], ["Sn", "4c", 0, 0.9662, 0.25]], "relaxed_in": "r²SCAN", "before_relaxation": {"source": "a calculated one from the Materials Project", "space_group": "Cmcm", "cell": {"a": 4.106, "b": 12.399, "c": 11.546}, "sites": [["Ni", "4c", 0, 0.3389, 0.25], ["Ni", "8f", 0, 0.1592, 0.1225], ["Ni", "8f", 0, 0.4801, 0.6196], ["Ga", "4a", 0, 0, 0], ["Ga", "8f", 0, 0.3315, 0.0264], ["Sn", "4c", 0, 0.7077, 0.25], ["Sn", "4c", 0, 0.9679, 0.25]]}}, "notes_on_the_results": {"notes": ["The NiGa in the mixture lies 41 meV per atom below a measured form, which is in space group Pm-3m (COD 1523760).", "The relaxed crystal is itself among the listed phases, one from the Materials Project, and the Materials Project or the COD lists a sample in its space group.", "No lower state came from starting with parallel spins."]}, "run_times": {"relaxation_and_ground_state": ["r²SCAN single point, 2 runs (20 atoms): 21 s (108 k-points, light settings) and 36 s (40 k-points, spin-polarised) on 4 vCPUs (AMD EPYC).", "r²SCAN single point, 3 runs (20 atoms): from 17 s (108 k-points, spin-polarised, light settings) to 23 s (288 k-points) on 16 vCPUs (AMD EPYC), summing to 61 s.", "r²SCAN relaxation (20 atoms, 162 k-points, 5 steps): 21 s on 16 vCPUs (AMD EPYC).", "r²SCAN single point with band energies (20 atoms, 180 k-points, bands at 147 k-points): 33 s on 16 vCPUs (AMD EPYC).", "r²SCAN single point with density of states (20 atoms, 96 k-points, 768-point k-mesh for the density of states): 25 s on 16 vCPUs (AMD EPYC).", "r²SCAN+SOC single point with density of states (20 atoms, 96 k-points, 768-point k-mesh for the density of states): 1.9 min on 16 vCPUs (AMD EPYC).", "Together these used 72 vCPU-minutes."]}}